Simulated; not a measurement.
{"formula": "Tb5Tl3", "space_group": "I4/mcm", "property": "plasma frequency and Fermi velocity", "method": {"name": "r²SCAN", "program": "Our DFT code and BoltzTraP2 26.3.1", "known_error": "In our tests on 28 metals, its plasma frequencies missed the measured ones by 13% in the median and were mostly too high, most of all in the magnets Fe and FeSn, at 1.7 and 2.6 times the measured."}, "notes": ["BoltzTraP2 interpolated the bands from 851 irreducible k-points. The sums over the Fermi surface are at 300 K, without spin–orbit coupling. The plasma frequency is Drude's, unscreened. All electrons are taken to have one mean free path λ, which isn't calculated. Correlations that make electrons heavier are left out.", "The remaining notes are on the crystal's structure and ground state.", "Tb is calculated as trivalent, with its 4f electrons held in the core, so their moment and levels are left out. Its PAW file is pslibrary's, regenerated with an added f projector that was set by agreement with VASP.", "The ground state's values with spin–orbit coupling are our DFT code's without it, plus the changes that VASP finds in r²SCAN, since our DFT code can't add it with our PAW files that hold 4f electrons in the core."], "caution": "The crystal's structure or ground state is in some doubt; see the notes after the results.", "structure": {"cell": {"a": 8.06, "c": 14.33}, "sites": [["Tb", "4c", 0, 0, 0], ["Tb", "16l", 0.1621, 0.6621, 0.1507], ["Tl", "4a", 0, 0, 0.25], ["Tl", "8h", 0.3661, 0.8661, 0]], "relaxed_in": "r²SCAN", "starting_structure": "a calculated one from the Materials Project"}, "values": {"plasma_frequency_eV": 1.3, "rms_fermi_velocity_1e5_m_per_s": 1.85, "resistivity_times_mean_free_path_1e-16_ohm_m2": 59.6, "lowest_plasma_frequency_eV": 1.25, "highest_plasma_frequency_eV": 1.4, "resistivity_times_mean_free_path_along_best_axis_1e-16_ohm_m2": 51.9, "resistivity_times_mean_free_path_along_worst_axis_1e-16_ohm_m2": 64.4}, "ground_state": {"method": "r²SCAN", "program": "our DFT code", "energy_above_hull_meV_per_atom": 34, "magnetic_order_without_4f_moments": "none"}, "notes_on_the_results": {"notes": ["The plasma frequency is 1.25 eV in the ab plane and 1.40 along c, with a root mean square of 1.30. On their own k-mesh, these sums have 0.55 states per eV and atom at the Fermi level.", "The resistivity times λ is 64.4 × 10⁻¹⁶ Ω m² in the ab plane and 51.9 along c, with a harmonic mean of 59.6.", "The remaining notes are on the crystal's structure and ground state.", "Another structure of this formula, one from the Materials Project in space group I4/mcm too but with its atoms arranged differently, lies 28 meV per atom below the crystal.", "Its lanthanide's own metal may have a lower magnetic order or stacking than we have counted, which could raise the energy above the hull slightly.", "In r²SCAN the crystal came out without moments, but a metal with much Tb can have a lower state with weak 5d moments, as the element has. Its formation energy, and any height above the hull, would then be slightly too high."]}, "run_times": {"this_property": ["Our DFT code, r²SCAN single point with band energies, 9 runs (16 atoms, 5×5×5 k-mesh): from 13 s (bands at 27 k-points) to 82 s (bands at 851 k-points) on 16 vCPUs (AMD EPYC), summing to 5.8 min.", "BoltzTraP2, band interpolation and Boltzmann transport, 5 runs (16 atoms, 12 bands): from 3 s (27 irreducible k-points) to 9 s (851 irreducible k-points) on 4 vCPUs (AMD EPYC), summing to 24 s.", "Together these used 94 vCPU-minutes."]}}